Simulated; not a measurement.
{"formula": "Pd5CuGa6", "space_group": "Cmmm", "property": "electric field gradients and quadrupole couplings", "method": {"name": "r²SCAN", "program": "dft", "known_error": "In our tests on 74 crystals, 83 quadrupole couplings of various elements lay typically 10% from the measured ones, and within 25% four times in five, though small ones can be far off."}, "caution": "Some of these results are doubtful; see the notes after them.", "values": {"sites": null}, "structure": {"cell": {"a": 4.294, "b": 12.93, "c": 6.217}, "sites": [["Pd", "2a", 0, 0, 0], ["Pd", "4i", 0, 0.3323, 0], ["Pd", "4j", 0, 0.3331, 0.5], ["Cu", "2d", 0, 0, 0.5], ["Ga", "4l", 0, 0.5, 0.2549], ["Ga", "8n", 0, 0.1647, 0.252]], "relaxed_in": "r²SCAN", "starting_structure": "a calculated one from the Alexandria database"}, "ground_state": {"method": "r²SCAN", "program": "dft", "energy_above_hull_meV_per_atom": 96, "magnetic_order": "none"}, "notes_on_the_results": {"notes": ["The gradients are for atoms at rest. Vzz is the tensor's principal value of largest size, in 10²¹ V/m², and η its asymmetry. C_Q is the size of eQVzz/h, for ⁶³Cu, which has spin 3/2 and Q = −220 mb (Stone, IAEA, INDC(NDS)-0833, 2021). A site's number counts its element's sites in the structure's order. None is given as a value, since a gradient at Cu didn't settle.", "The gradient at Cu didn't settle, since its Vzz of about +0.23 changes by 0.08 on a coarser mesh of k-points.", "Vzz at other sites: Pd1 +0.59, Pd2 +0.82, Pd3 +0.36, Ga1 −1.17, Ga2 +1.47.", "At another element's site that isn't called unsure, a coarser mesh of k-points may change the gradient by up to a quarter, or by 0.04 × 10²¹ V/m² where it is small.", "The remaining notes are on the crystal's structure and ground state.", "The crystal's relaxation began in space group C2/m with 12 atoms in the primitive cell, and ended within 0.03 Å of the higher symmetry of space group Cmmm."]}, "run_times": {"this_property": ["r²SCAN single point with electric field gradients, 2 runs (12 atoms): 12 s (540 k-points) and 24 s (1,050 k-points) on 16 vCPUs (Intel Xeon)."]}}